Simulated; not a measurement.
{"formula": "K7SrBi2B15O30", "space_group": "R32", "property": "spin–orbit splittings at the band edges", "method": {"name": "r²SCAN with spin–orbit coupling", "program": "dft", "known_error": "In our tests on 11 semiconductors with no atom heavier than tellurium, r²SCAN's split-off energies were typically 5% under the measured ones (in Carrier and Wei, arXiv:cond-mat/0403409), while its gaps are usually too narrow, and its spin splittings have had only one test against measurement (Sakano et al., arXiv:1205.3005)."}, "notes": ["The bands, and so the gap, were made self-consistent with spin–orbit coupling, with no atom moved.", "Coordinates of k are in the reciprocal axes of the conventional cell.", "The remaining notes are on the crystal's structure and ground state.", "With spin–orbit coupling a gap in r²SCAN is usually too narrow, so it needn't be nearer the real one than the gap without."], "caution": "The crystal's structure or ground state is in some doubt; see the notes after the results.", "values": {"r²SCAN_gap_without_the_coupling_eV": 3.9, "r²SCAN_gap_with_the_coupling_eV": 3.66, "valence_top_at": "zone-boundary point k = (0, 1, 0.5)", "conduction_bottom_at": "zone-boundary point k = (0, 1, 0.5)", "valence_spin_splitting_meV": 0, "valence_spin_splitting_coefficient_α_eV_Å": "under 0.05", "conduction_spin_splitting_meV": 0, "conduction_spin_splitting_coefficient_α_eV_Å": 0.07}, "structure": {"cell": {"a": 13.381, "c": 15.277}, "sites": [["K", "3a", 0, 0, 0], ["K", "9d", 0.5103, 0, 0], ["K", "9e", 0.5272, 0, 0.5], ["Sr", "3b", 0, 0, 0.5], ["Bi", "6c", 0, 0, 0.2659], ["B", "9d", 0.2496, 0, 0], ["B", "18f", 0.0831, 0.5229, 0.2828], ["B", "18f", 0.0966, 0.5332, 0.8008], ["O", "18f", 0.0104, 0.1897, 0.0776], ["O", "18f", 0.0199, 0.5202, 0.2092], ["O", "18f", 0.0316, 0.4359, 0.344], ["O", "18f", 0.0553, 0.9129, 0.6243], ["O", "18f", 0.0575, 0.8797, 0.1973]], "relaxed_in": "r²SCAN", "starting_structure": "a measured one from the Crystallography Open Database"}, "ground_state": {"method": "r²SCAN", "program": "dft", "energy_above_hull_meV_per_atom": 11, "magnetic_order": "none"}, "notes_on_the_results": {"notes": ["Without the coupling, neither edge is a threefold level that lies clear of the other bands, so no split-off energy is given.", "Spins at the valence edge: the band's two branches lie within 1 meV of each other. Near the zone-boundary point k = (0, 1, 0.5) they have no splitting that is linear in k, or one with a coefficient under 0.05 eV Å.", "Spins at the conduction edge: the band's two branches lie within 1 meV of each other. Near the zone-boundary point k = (0, 1, 0.5) they part by 2αk, with a linear coefficient α of 0.07 eV Å along [0 0 1] and under 0.05 across it. The spins keep mostly to one axis, along [0 0 1]. Their component along it makes up 98% of their squared length, with each direction of k weighted by its splitting squared. But the spin–orbit field that splits the branches keeps less to one axis than the spins do, since they follow it more fully along some axes than along others. The field's share, which is the largest α² over the sum of α² along α's three principal axes, is 52%, and counts as the overall share. Rashba's pattern makes up 0% of the spins' squared length, with the same weights.", "The remaining notes are on the crystal's structure and ground state.", "The ground state's band edges weren't searched for again with spin–orbit coupling, so its gap with that may be too wide.", "Without spin–orbit coupling, a wide gap in r²SCAN of an oxide of Bi is typically within about 10% of the measured edge of absorption."]}, "run_times": {"this_property": ["r²SCAN+SOC single point with band energies (55 atoms, 3×3×3 k-mesh, with a search for the band edges over many further k-points): 3.4 min on 16 vCPUs (AMD EPYC)."]}}